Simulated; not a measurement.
{"series": "Fluorite oxides with 1 Sr on cation sites and 1 anion vacancy, in a cell of 32 formula units, as a (001) film at 0% strain", "what_changes": "the host", "about": "These values are gathered from the members' own records, and the series may have further members that aren't given here. A pair of members is compared in the methods that have both. The methods disagree on it if two put it in opposite orders, each by more than any stated margin, and it's otherwise too close to tell if one is within that margin. Signs are counted likewise. A percentage is null where the mean size is within the margin. Agreement between methods doesn't show that they're right.", "quantities": [{"quantity": "the monoclinic (P2₁/c) phase's energy over that of the polar phase in the film's named orientation, in meV per formula unit", "methods_and_checks": ["DFT, from structures that the learned potential PET-MAD proposed. Each semilocal functional has its own relaxations, and any other method is a single point on those of r²SCAN+rVV10. A film is a bulk cell, strained from its own composition's stress-free polar phase. This phase takes its lowest orientation on that plane in r²SCAN+rVV10, while the polar one that it's set against isn't turned. The other methods mostly keep that orientation, which needn't be their lowest. The nearest checks against measurements follow, for r²SCAN+rVV10. The tetragonal phase's energy over the monoclinic's at 0 K, against the heats of that change in hot HfO2 and ZrO2: 28% too high on 2 values (mark 30%); the change is 98% off. This missed our marks. Whether the dopants with which one lab found a high remanent polarisation (Y, La, Sr, Ba, Nd, Sm and Er) favour polar over monoclinic HfO2, at 6.25%, more than those with a low one (Al, Ga, In, Mg, Co and Ni): 42 of 42 pairs go the right way. This met our marks. The order within either group wasn't tested. Which way HfO2's phases move with more Y, Sr, Ba, Mg or Ce, against experiment: 5 of 6 go the right way. This met our marks. The wrong one is Mg's."], "members": [{"member": "Hf0.5Zr0.5O2", "r²SCAN+rVV10": -20.4, "r²SCAN": -34.1, "PBEsol": -36.3, "LDA": -24.9, "HSE06": -42.2}, {"member": "HfO2", "r²SCAN+rVV10": -25.6, "r²SCAN": -39.9, "PBEsol": -40.9, "LDA": -30.6, "HSE06": -44.9}, {"member": "ZrO2", "r²SCAN+rVV10": -18.2, "r²SCAN": -31.3, "PBEsol": -34.5, "LDA": -22.4, "HSE06": -41.2}], "agreement": {"margin": 2.0, "all methods": {"on_each_member's_sign": {"agree": 3, "disagree": 0}, "on_each_pair's_order": {"agree": 2, "disagree": 0, "too_close_to_tell": 1}}, "r²SCAN against r²SCAN+rVV10": {"on_each_member's_sign": {"agree": 3, "disagree": 0}, "on_each_pair's_order": {"agree": 3, "disagree": 0}, "mean_difference": -13.7, "mean_absolute_difference_as_percent_of_the_mean_size": 64.0, "mean_absolute_difference_in_changes_between_members_as_percent_of_their_mean_size": 16.2}, "PBEsol against r²SCAN+rVV10": {"on_each_member's_sign": {"agree": 3, "disagree": 0}, "on_each_pair's_order": {"agree": 2, "disagree": 0, "too_close_to_tell": 1}, "mean_difference": -15.8, "mean_absolute_difference_as_percent_of_the_mean_size": 74.0, "mean_absolute_difference_in_changes_between_members_as_percent_of_their_mean_size": 13.5}, "LDA against r²SCAN+rVV10": {"on_each_member's_sign": {"agree": 3, "disagree": 0}, "on_each_pair's_order": {"agree": 3, "disagree": 0}, "mean_difference": -4.57, "mean_absolute_difference_as_percent_of_the_mean_size": 21.3, "mean_absolute_difference_in_changes_between_members_as_percent_of_their_mean_size": 10.8}, "HSE06 against r²SCAN+rVV10": {"on_each_member's_sign": {"agree": 3, "disagree": 0}, "on_each_pair's_order": {"agree": 2, "disagree": 0, "too_close_to_tell": 1}, "mean_difference": -21.4, "mean_absolute_difference_as_percent_of_the_mean_size": 99.8, "mean_absolute_difference_in_changes_between_members_as_percent_of_their_mean_size": 50.0}}}, {"quantity": "the tetragonal (P4₂/nmc) phase's energy over that of the polar phase in the film's named orientation, in meV per formula unit", "methods_and_checks": ["DFT, from structures that the learned potential PET-MAD proposed. Each semilocal functional has its own relaxations, and any other method is a single point on those of r²SCAN+rVV10. A film is a bulk cell, strained from its own composition's stress-free polar phase. This phase takes its lowest orientation on that plane in r²SCAN+rVV10, while the polar one that it's set against isn't turned. The other methods mostly keep that orientation, which needn't be their lowest. The nearest checks against measurements follow, for r²SCAN+rVV10. The tetragonal phase's energy over the monoclinic's at 0 K, against the heats of that change in hot HfO2 and ZrO2: 28% too high on 2 values (mark 30%); the change is 98% off. This missed our marks. Whether the dopants with which one lab found a high remanent polarisation (Y, La, Sr, Ba, Nd, Sm and Er) favour polar over monoclinic HfO2, at 6.25%, more than those with a low one (Al, Ga, In, Mg, Co and Ni): 42 of 42 pairs go the right way. This met our marks. The order within either group wasn't tested. Which way HfO2's phases move with more Y, Sr, Ba, Mg or Ce, against experiment: 5 of 6 go the right way. This met our marks. The wrong one is Mg's."], "members": [{"member": "Hf0.5Zr0.5O2", "note": "Its own record lists a doubt. The cell that is listed as tetragonal is so only on average. It has distorted with the cell's own period, and only 37% of the Hf and Zr that could have eight bonds keep them. An undistorted tetragonal phase would lie higher.", "r²SCAN+rVV10": 40.2, "r²SCAN": 39.5, "PBEsol": 36.2, "LDA": 33.2, "HSE06": 35.6}, {"member": "HfO2", "note": "No value, as the tetragonal phase relaxed to a structure nearer to the polar phase."}, {"member": "ZrO2", "note": "Its own record lists a doubt. Of the Hf and Zr that could have eight bonds in the tetragonal cell, fewer keep them in r²SCAN (44%) and PBEsol (44%) than in r²SCAN+rVV10 (92%). So that cell has distorted there, and part of the difference between the functionals is one of structure.", "r²SCAN+rVV10": 25.5, "PBEsol": 22.9, "LDA": 14.9, "HSE06": 28.8}]}, {"quantity": "the best-oriented polar phase's energy over that of the polar phase in the film's named orientation, in meV per formula unit", "methods_and_checks": ["DFT, from structures that the learned potential PET-MAD proposed. Each semilocal functional has its own relaxations, and any other method is a single point on those of r²SCAN+rVV10. A film is a bulk cell, strained from its own composition's stress-free polar phase. This phase takes its lowest orientation on that plane in r²SCAN+rVV10, while the polar one that it's set against isn't turned. The other methods mostly keep that orientation, which needn't be their lowest. The nearest checks against measurements follow, for r²SCAN+rVV10. The tetragonal phase's energy over the monoclinic's at 0 K, against the heats of that change in hot HfO2 and ZrO2: 28% too high on 2 values (mark 30%); the change is 98% off. This missed our marks. Whether the dopants with which one lab found a high remanent polarisation (Y, La, Sr, Ba, Nd, Sm and Er) favour polar over monoclinic HfO2, at 6.25%, more than those with a low one (Al, Ga, In, Mg, Co and Ni): 42 of 42 pairs go the right way. This met our marks. The order within either group wasn't tested. Which way HfO2's phases move with more Y, Sr, Ba, Mg or Ce, against experiment: 5 of 6 go the right way. This met our marks. The wrong one is Mg's."], "members": [{"member": "Hf0.5Zr0.5O2", "r²SCAN+rVV10": 0.0, "r²SCAN": 0.0, "PBEsol": 0.0, "LDA": 0.0, "HSE06": 0.0}, {"member": "HfO2", "r²SCAN+rVV10": 0.0, "r²SCAN": 0.0, "PBEsol": 0.0, "LDA": 0.0, "HSE06": 0.0}, {"member": "ZrO2", "r²SCAN+rVV10": 0.0, "r²SCAN": 0.0, "PBEsol": 0.0, "LDA": 0.0, "HSE06": 0.0}], "agreement": {"margin": 2.0, "all methods": {"on_each_member's_sign": {"agree": 0, "disagree": 0, "too_close_to_tell": 3}, "on_each_pair's_order": {"agree": 0, "disagree": 0, "too_close_to_tell": 3}}, "r²SCAN against r²SCAN+rVV10": {"on_each_member's_sign": {"agree": 0, "disagree": 0, "too_close_to_tell": 3}, "on_each_pair's_order": {"agree": 0, "disagree": 0, "too_close_to_tell": 3}, "mean_difference": 0.0, "mean_absolute_difference_as_percent_of_the_mean_size": null, "mean_absolute_difference_in_changes_between_members_as_percent_of_their_mean_size": null}, "PBEsol against r²SCAN+rVV10": {"on_each_member's_sign": {"agree": 0, "disagree": 0, "too_close_to_tell": 3}, "on_each_pair's_order": {"agree": 0, "disagree": 0, "too_close_to_tell": 3}, "mean_difference": 0.0, "mean_absolute_difference_as_percent_of_the_mean_size": null, "mean_absolute_difference_in_changes_between_members_as_percent_of_their_mean_size": null}, "LDA against r²SCAN+rVV10": {"on_each_member's_sign": {"agree": 0, "disagree": 0, "too_close_to_tell": 3}, "on_each_pair's_order": {"agree": 0, "disagree": 0, "too_close_to_tell": 3}, "mean_difference": 0.0, "mean_absolute_difference_as_percent_of_the_mean_size": null, "mean_absolute_difference_in_changes_between_members_as_percent_of_their_mean_size": null}, "HSE06 against r²SCAN+rVV10": {"on_each_member's_sign": {"agree": 0, "disagree": 0, "too_close_to_tell": 3}, "on_each_pair's_order": {"agree": 0, "disagree": 0, "too_close_to_tell": 3}, "mean_difference": 0.0, "mean_absolute_difference_as_percent_of_the_mean_size": null, "mean_absolute_difference_in_changes_between_members_as_percent_of_their_mean_size": null}}}, {"quantity": "the polar phase's gap, in eV", "methods_and_checks": ["DFT, from structures that the learned potential PET-MAD proposed. Each semilocal functional has its own relaxations, and any other method is a single point on those of r²SCAN+rVV10. A film is a bulk cell, strained from its own composition's stress-free polar phase. The gap counts a defect's level. The nearest checks against measurements follow. The HSE06 gap, against a film of Hf0.5Zr0.5O2: 6% too high on 1 value (mark 10%). This met our marks."], "members": [{"member": "Hf0.5Zr0.5O2", "r²SCAN+rVV10": 4.05, "r²SCAN": 4.09, "PBEsol": 3.59, "LDA": 3.56, "HSE06": 5.16}, {"member": "HfO2", "r²SCAN+rVV10": 4.16, "r²SCAN": 4.21, "PBEsol": 3.69, "LDA": 3.64, "HSE06": 5.29}, {"member": "ZrO2", "r²SCAN+rVV10": 3.96, "r²SCAN": 4.0, "PBEsol": 3.52, "LDA": 3.49, "HSE06": 5.07}], "agreement": {"margin": 0.03, "all methods": {"on_each_member's_sign": {"agree": 3, "disagree": 0}, "on_each_pair's_order": {"agree": 3, "disagree": 0}}, "r²SCAN against r²SCAN+rVV10": {"on_each_member's_sign": {"agree": 3, "disagree": 0}, "on_each_pair's_order": {"agree": 3, "disagree": 0}, "mean_difference": 0.0433, "mean_absolute_difference_as_percent_of_the_mean_size": 1.1, "mean_absolute_difference_in_changes_between_members_as_percent_of_their_mean_size": 5.0}, "PBEsol against r²SCAN+rVV10": {"on_each_member's_sign": {"agree": 3, "disagree": 0}, "on_each_pair's_order": {"agree": 3, "disagree": 0}, "mean_difference": -0.457, "mean_absolute_difference_as_percent_of_the_mean_size": 11.3, "mean_absolute_difference_in_changes_between_members_as_percent_of_their_mean_size": 15.0}, "LDA against r²SCAN+rVV10": {"on_each_member's_sign": {"agree": 3, "disagree": 0}, "on_each_pair's_order": {"agree": 3, "disagree": 0}, "mean_difference": -0.493, "mean_absolute_difference_as_percent_of_the_mean_size": 12.2, "mean_absolute_difference_in_changes_between_members_as_percent_of_their_mean_size": 25.0}, "HSE06 against r²SCAN+rVV10": {"on_each_member's_sign": {"agree": 3, "disagree": 0}, "on_each_pair's_order": {"agree": 3, "disagree": 0}, "mean_difference": 1.12, "mean_absolute_difference_as_percent_of_the_mean_size": 27.5, "mean_absolute_difference_in_changes_between_members_as_percent_of_their_mean_size": 10.0}}}, {"quantity": "the barrier to uniform reversal by the tetragonal structure, in meV per formula unit", "methods_and_checks": ["DFT, from structures that the learned potential PET-MAD proposed. Each semilocal functional has its own relaxations, and any other method is a single point on those of r²SCAN+rVV10. A film is a bulk cell, strained from its own composition's stress-free polar phase. A barrier is its top over the starting state, so it leaves out the larger climb from any lower structure on the way. Barriers have no measured values. The nearest checks against measurements follow, for r²SCAN+rVV10. The steepest slope of a uniform reversal's energy against its polarisation, on the route where it's least, against the coercive fields along c of (111) HfO2 films with Ce, Y or Zr: 7.7 times as large on 5 values (mark 50%). This missed our marks. Films switch by nuclei and moving walls."], "members": [{"member": "Hf0.5Zr0.5O2", "r²SCAN+rVV10": 58.6, "r²SCAN": 57.5, "PBEsol": 55.0, "LDA": 52.3, "HSE06": 54.4}, {"member": "HfO2", "r²SCAN+rVV10": 76.5, "r²SCAN": 74.0, "PBEsol": 70.9, "LDA": 68.7, "HSE06": 70.7}, {"member": "ZrO2", "note": "Its own record lists a doubt. In r²SCAN the band by the tetragonal structure settled on another way than in r²SCAN+rVV10, so its top (41.9 meV per formula unit) isn't counted as this route's barrier.", "r²SCAN+rVV10": 38.9, "PBEsol": 37.1, "LDA": 35.1, "HSE06": 35.5}], "agreement": {"margin": 2.0, "all methods": {"on_each_member's_sign": {"agree": 3, "disagree": 0}, "on_each_pair's_order": {"agree": 3, "disagree": 0}}, "PBEsol against r²SCAN+rVV10": {"on_each_member's_sign": {"agree": 3, "disagree": 0}, "on_each_pair's_order": {"agree": 3, "disagree": 0}, "mean_difference": -3.67, "mean_absolute_difference_as_percent_of_the_mean_size": 6.3, "mean_absolute_difference_in_changes_between_members_as_percent_of_their_mean_size": 10.1}, "LDA against r²SCAN+rVV10": {"on_each_member's_sign": {"agree": 3, "disagree": 0}, "on_each_pair's_order": {"agree": 3, "disagree": 0}, "mean_difference": -5.97, "mean_absolute_difference_as_percent_of_the_mean_size": 10.3, "mean_absolute_difference_in_changes_between_members_as_percent_of_their_mean_size": 10.6}, "HSE06 against r²SCAN+rVV10": {"on_each_member's_sign": {"agree": 3, "disagree": 0}, "on_each_pair's_order": {"agree": 3, "disagree": 0}, "mean_difference": -4.47, "mean_absolute_difference_as_percent_of_the_mean_size": 7.7, "mean_absolute_difference_in_changes_between_members_as_percent_of_their_mean_size": 6.4}, "r²SCAN against r²SCAN+rVV10": {"on_each_member's_sign": {"agree": 2, "disagree": 0}, "on_each_pair's_order": {"agree": 1, "disagree": 0}, "mean_difference": -1.8, "mean_absolute_difference_as_percent_of_the_mean_size": 2.7, "mean_absolute_difference_in_changes_between_members_as_percent_of_their_mean_size": 7.8}}}, {"quantity": "the barrier to uniform reversal across the cation planes, in meV per formula unit", "methods_and_checks": ["DFT, from structures that the learned potential PET-MAD proposed. Each semilocal functional has its own relaxations, and any other method is a single point on those of r²SCAN+rVV10. A film is a bulk cell, strained from its own composition's stress-free polar phase. A barrier is its top over the starting state, so it leaves out the larger climb from any lower structure on the way. Barriers have no measured values. The nearest checks against measurements follow, for r²SCAN+rVV10. The steepest slope of a uniform reversal's energy against its polarisation, on the route where it's least, against the coercive fields along c of (111) HfO2 films with Ce, Y or Zr: 7.7 times as large on 5 values (mark 50%). This missed our marks. Films switch by nuclei and moving walls."], "members": [{"member": "Hf0.5Zr0.5O2", "r²SCAN+rVV10": 148.0, "r²SCAN": 159.8, "PBEsol": 149.8, "LDA": 147.1, "HSE06": 176.4}, {"member": "HfO2", "r²SCAN+rVV10": 163.1, "r²SCAN": 175.2, "PBEsol": 163.6, "LDA": 160.1, "HSE06": 190.2}, {"member": "ZrO2", "r²SCAN+rVV10": 130.6, "r²SCAN": 142.5, "PBEsol": 135.1, "LDA": 132.7, "HSE06": 161.9}], "agreement": {"margin": 2.0, "all methods": {"on_each_member's_sign": {"agree": 3, "disagree": 0}, "on_each_pair's_order": {"agree": 3, "disagree": 0}}, "r²SCAN against r²SCAN+rVV10": {"on_each_member's_sign": {"agree": 3, "disagree": 0}, "on_each_pair's_order": {"agree": 3, "disagree": 0}, "mean_difference": 11.9, "mean_absolute_difference_as_percent_of_the_mean_size": 8.1, "mean_absolute_difference_in_changes_between_members_as_percent_of_their_mean_size": 0.9}, "PBEsol against r²SCAN+rVV10": {"on_each_member's_sign": {"agree": 3, "disagree": 0}, "on_each_pair's_order": {"agree": 3, "disagree": 0}, "mean_difference": 2.27, "mean_absolute_difference_as_percent_of_the_mean_size": 1.5, "mean_absolute_difference_in_changes_between_members_as_percent_of_their_mean_size": 12.3}, "LDA against r²SCAN+rVV10": {"on_each_member's_sign": {"agree": 3, "disagree": 0}, "on_each_pair's_order": {"agree": 3, "disagree": 0}, "mean_difference": -0.6, "mean_absolute_difference_as_percent_of_the_mean_size": 1.4, "mean_absolute_difference_in_changes_between_members_as_percent_of_their_mean_size": 15.7}, "HSE06 against r²SCAN+rVV10": {"on_each_member's_sign": {"agree": 3, "disagree": 0}, "on_each_pair's_order": {"agree": 3, "disagree": 0}, "mean_difference": 28.9, "mean_absolute_difference_as_percent_of_the_mean_size": 19.7, "mean_absolute_difference_in_changes_between_members_as_percent_of_their_mean_size": 12.9}}}, {"quantity": "the barrier on the lowest free path found, in meV per formula unit", "methods_and_checks": ["DFT, from structures that the learned potential PET-MAD proposed. Each semilocal functional has its own relaxations, and any other method is a single point on those of r²SCAN+rVV10. A film is a bulk cell, strained from its own composition's stress-free polar phase. A barrier is its top over the starting state, so it leaves out the larger climb from any lower structure on the way. On a free path the rows of atoms needn't reverse in step, so its barrier depends on the cell's size. The main method is r²SCAN+rVV10. The other methods have only the saddle that is highest in the main one. Barriers have no measured values. The nearest checks against measurements follow, for r²SCAN+rVV10. The steepest slope of a uniform reversal's energy against its polarisation, on the route where it's least, against the coercive fields along c of (111) HfO2 films with Ce, Y or Zr: 7.7 times as large on 5 values (mark 50%). This missed our marks. Films switch by nuclei and moving walls."], "members": [{"member": "Hf0.5Zr0.5O2", "r²SCAN+rVV10": 35.9, "r²SCAN": 35.5, "PBEsol": 32.0, "LDA": 35.1, "HSE06": 37.1}, {"member": "HfO2", "r²SCAN+rVV10": 36.0, "r²SCAN": 36.9, "PBEsol": 34.0, "LDA": 35.3, "HSE06": 38.4}, {"member": "ZrO2", "r²SCAN+rVV10": 32.0, "r²SCAN": 32.1, "PBEsol": 28.6, "LDA": 31.7, "HSE06": 34.6}], "agreement": {"margin": 2.0, "all methods": {"on_each_member's_sign": {"agree": 3, "disagree": 0}, "on_each_pair's_order": {"agree": 2, "disagree": 0, "too_close_to_tell": 1}}, "r²SCAN against r²SCAN+rVV10": {"on_each_member's_sign": {"agree": 3, "disagree": 0}, "on_each_pair's_order": {"agree": 2, "disagree": 0, "too_close_to_tell": 1}, "mean_difference": 0.2, "mean_absolute_difference_as_percent_of_the_mean_size": 1.3, "mean_absolute_difference_in_changes_between_members_as_percent_of_their_mean_size": 32.5}, "PBEsol against r²SCAN+rVV10": {"on_each_member's_sign": {"agree": 3, "disagree": 0}, "on_each_pair's_order": {"agree": 2, "disagree": 0, "too_close_to_tell": 1}, "mean_difference": -3.1, "mean_absolute_difference_as_percent_of_the_mean_size": 9.0, "mean_absolute_difference_in_changes_between_members_as_percent_of_their_mean_size": 47.5}, "LDA against r²SCAN+rVV10": {"on_each_member's_sign": {"agree": 3, "disagree": 0}, "on_each_pair's_order": {"agree": 2, "disagree": 0, "too_close_to_tell": 1}, "mean_difference": -0.6, "mean_absolute_difference_as_percent_of_the_mean_size": 1.7, "mean_absolute_difference_in_changes_between_members_as_percent_of_their_mean_size": 12.5}, "HSE06 against r²SCAN+rVV10": {"on_each_member's_sign": {"agree": 3, "disagree": 0}, "on_each_pair's_order": {"agree": 2, "disagree": 0, "too_close_to_tell": 1}, "mean_difference": 2.07, "mean_absolute_difference_as_percent_of_the_mean_size": 6.0, "mean_absolute_difference_in_changes_between_members_as_percent_of_their_mean_size": 35.0}}}, {"quantity": "the polarisation that reverses by the tetragonal structure, in μC/cm²", "methods_and_checks": ["DFT, from structures that the learned potential PET-MAD proposed. Each semilocal functional has its own relaxations, and any other method is a single point on those of r²SCAN+rVV10. A film is a bulk cell, strained from its own composition's stress-free polar phase. The nearest checks against measurements follow, for r²SCAN+rVV10. The polarisation by the tetragonal route, against spontaneous ones inferred from Y-doped HfO2 films: 12% off on 3 values (mark 20%). This met our marks. That polarisation, against √3 times the remanent one of (111) HfO2 films with Ce, Y or Zr: 2.1 times as large on 5 values (mark 20%); the changes are 46% off; 2 of 2 go the right way. This missed our marks. A remanent value counts only the part of a film that is polar and switches."], "members": [{"member": "Hf0.5Zr0.5O2", "r²SCAN+rVV10": 48.5, "r²SCAN": 46.8, "PBEsol": 49.2, "LDA": 50.9}, {"member": "HfO2", "r²SCAN+rVV10": 49.3, "r²SCAN": 47.5, "PBEsol": 49.6, "LDA": 51.9}, {"member": "ZrO2", "r²SCAN+rVV10": 48.1, "r²SCAN": 46.3, "PBEsol": 48.9, "LDA": 50.5}], "agreement": {"margin": 0.3, "all methods": {"on_each_member's_sign": {"agree": 3, "disagree": 0}, "on_each_pair's_order": {"agree": 2, "disagree": 0, "too_close_to_tell": 1}}, "r²SCAN against r²SCAN+rVV10": {"on_each_member's_sign": {"agree": 3, "disagree": 0}, "on_each_pair's_order": {"agree": 3, "disagree": 0}, "mean_difference": -1.77, "mean_absolute_difference_as_percent_of_the_mean_size": 3.6, "mean_absolute_difference_in_changes_between_members_as_percent_of_their_mean_size": 8.3}, "PBEsol against r²SCAN+rVV10": {"on_each_member's_sign": {"agree": 3, "disagree": 0}, "on_each_pair's_order": {"agree": 2, "disagree": 0, "too_close_to_tell": 1}, "mean_difference": 0.6, "mean_absolute_difference_as_percent_of_the_mean_size": 1.2, "mean_absolute_difference_in_changes_between_members_as_percent_of_their_mean_size": 41.7}, "LDA against r²SCAN+rVV10": {"on_each_member's_sign": {"agree": 3, "disagree": 0}, "on_each_pair's_order": {"agree": 3, "disagree": 0}, "mean_difference": 2.47, "mean_absolute_difference_as_percent_of_the_mean_size": 5.1, "mean_absolute_difference_in_changes_between_members_as_percent_of_their_mean_size": 16.7}}}, {"quantity": "the polarisation that reverses across the cation planes, in μC/cm²", "methods_and_checks": ["DFT, from structures that the learned potential PET-MAD proposed. Each semilocal functional has its own relaxations, and any other method is a single point on those of r²SCAN+rVV10. A film is a bulk cell, strained from its own composition's stress-free polar phase. The nearest checks against measurements follow, for r²SCAN+rVV10. The polarisation by the tetragonal route, against spontaneous ones inferred from Y-doped HfO2 films: 12% off on 3 values (mark 20%). This met our marks. That polarisation, against √3 times the remanent one of (111) HfO2 films with Ce, Y or Zr: 2.1 times as large on 5 values (mark 20%); the changes are 46% off; 2 of 2 go the right way. This missed our marks. A remanent value counts only the part of a film that is polar and switches."], "members": [{"member": "Hf0.5Zr0.5O2", "r²SCAN+rVV10": 65.1, "r²SCAN": 66.4, "PBEsol": 65.1, "LDA": 65.0}, {"member": "HfO2", "r²SCAN+rVV10": 65.8, "r²SCAN": 67.1, "PBEsol": 65.7, "LDA": 65.4}, {"member": "ZrO2", "r²SCAN+rVV10": 64.5, "r²SCAN": 65.9, "PBEsol": 64.6, "LDA": 64.6}], "agreement": {"margin": 0.3, "all methods": {"on_each_member's_sign": {"agree": 3, "disagree": 0}, "on_each_pair's_order": {"agree": 3, "disagree": 0}}, "r²SCAN against r²SCAN+rVV10": {"on_each_member's_sign": {"agree": 3, "disagree": 0}, "on_each_pair's_order": {"agree": 3, "disagree": 0}, "mean_difference": 1.33, "mean_absolute_difference_as_percent_of_the_mean_size": 2.0, "mean_absolute_difference_in_changes_between_members_as_percent_of_their_mean_size": 7.7}, "PBEsol against r²SCAN+rVV10": {"on_each_member's_sign": {"agree": 3, "disagree": 0}, "on_each_pair's_order": {"agree": 3, "disagree": 0}, "mean_difference": 0.0, "mean_absolute_difference_as_percent_of_the_mean_size": 0.1, "mean_absolute_difference_in_changes_between_members_as_percent_of_their_mean_size": 15.4}, "LDA against r²SCAN+rVV10": {"on_each_member's_sign": {"agree": 3, "disagree": 0}, "on_each_pair's_order": {"agree": 3, "disagree": 0}, "mean_difference": -0.133, "mean_absolute_difference_as_percent_of_the_mean_size": 0.3, "mean_absolute_difference_in_changes_between_members_as_percent_of_their_mean_size": 38.5}}}]}